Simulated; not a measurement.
{"formula": "TiRu3O8", "space_group": "Immm", "property": "dilute substitutional solute", "of": {"solute": "B", "on_the_site_of": "O"}, "method": {"name": "r²SCAN supercell, relaxed in a fixed cell and corrected for its strain", "program": "dft", "known_error": "In pure non-magnetic metals, plain r²SCAN missed 22 measured heats of solution by 0.13 eV on average and up to 0.5, 32 changes of volume by 0.6 Å³ and up to 3.8, with transition metals' the worst, and 18 bindings with a vacancy by 0.07 eV and up to 0.2, and all three heats at saturation were 0.3 to 0.7 eV too high; no compound was checked; no magnet was checked in this functional."}, "notes": ["Those differ slightly, which adds to the error of any difference between the runs, and can by itself fail a check.", "No site between the atoms was calculated. Each relaxation kept its starting symmetry, so a lower form with less would have been missed. Zero-point motion and the entropy of vibrations are left out.", "An element's sites are numbered in the order in which the structure lists them.", "The remaining notes are on the crystal's structure and ground state.", "Without a U, r²SCAN can turn an insulating oxide or halide with moments into a metal.", "r²SCAN can give a metal moments that are too large, or that the real one lacks, and can choose the wrong order."], "caution": "The crystal's structure or ground state is in some doubt; see the notes after the results.", "structure": {"cell": {"a": 5.901, "b": 6.562, "c": 6.548}, "sites": [["Ti", "2a", 0, 0, 0], ["Ru", "2b", 0, 0.5, 0.5], ["Ru", "4f", 0.2579, 0.5, 0], ["O", "4g", 0, 0.3082, 0], ["O", "4h", 0, 0.2101, 0.5], ["O", "8m", 0.2402, 0, 0.2002]], "relaxed_in": "r²SCAN", "starting_structure": "an ordered model of a disordered alloy, made by putting other elements into a structure from the Materials Project or the Crystallography Open Database and relaxing it with the learned potential PET-OMat"}, "values": {"replaces": "O", "site": ["O", "4h", 0, 0.2101, 0.5], "heat_of_solution_from_its_element_eV": 1.88, "chemical_potential_of_the_replaced_atom_for_that_heat_from_its_element_eV": -1.79, "heat_of_solution_at_saturation_eV": 5.55, "change_of_volume_Å3_per_solute_atom": 3.4}, "ground_state": {"method": "r²SCAN", "program": "dft", "energy_above_hull_meV_per_atom": 43, "magnetic_order": "antiferromagnetic", "kind_of_order_is_decided_in_this_method": false}, "notes_on_the_results": {"notes": ["One atom of B took the place of one of O in an antiferromagnetic supercell of 96 atoms that repeats every 11.0 Å, and the atoms were relaxed in the fixed cell. Each of three unlike sites was calculated.", "Its heat of solution on O2 is 1.88 eV, counted from α-rhombohedral B (space group R-3m). That is for the growth of the host that favours the solute most, with a chemical potential, counted from the element at 0 K, of −1.79 eV for O, in equilibrium with elemental Ru and solid TiO₂ from the Materials Project. It would be 2.54 eV on O3 and 3.28 eV on O1. At saturation the heat on O2 is 5.55 eV, with chemical potentials, counted from the elements at 0 K, of −3.67 eV for B and −1.79 eV for O, in equilibrium with elemental Ru, solid TiO₂ from the Materials Project and solid B₂O₃ from the Materials Project. The higher that is, the less dissolves there. The other elements' sites weren't calculated, and may be cheaper. The host lies 43 meV per atom above its competing phases, which set the chemical potentials. Its own atoms' are on average that much higher, and one element's may be several times that, which would shift the heats.", "Relaxing moves the nearest atoms: 3 Ru by 0.01 Å outwards on average. By the cell's stress and the host's bulk modulus, each atom of B would swell the crystal by 3.4 Å³, or 32% of a mean atom's volume. The B itself has next to no moment. The cell has a net moment of 3.82 μB.", "The remaining notes are on the crystal's structure and ground state.", "The magnetic order is undecided, since the lowest states are too close to rank with confidence.", "The ground state leaves out spin–orbit coupling, which is strong on Ru, and can change or remove the moments, and with them the order and any gap."]}, "run_times": {"this_property": ["Choice of a supercell: 2 s on 16 vCPUs (AMD EPYC).", "r²SCAN single point, 3 runs (24 atoms, 768 k-points, spin-polarised): 30 to 34 s each on 16 vCPUs (AMD EPYC), summing to 98 s.", "r²SCAN single point, 4 runs (96 atoms, 192 k-points, spin-polarised): 5.3 to 14 min each on 32 vCPUs (AMD EPYC), summing to 32 min.", "r²SCAN relaxation in a fixed cell, 5 runs (96 atoms, 16 k-points, spin-polarised): from 2.0 min (5 steps) to 3.1 min (9 steps) on 16 vCPUs (AMD EPYC), summing to 13 min.", "r²SCAN relaxation in a fixed cell (96 atoms, 16 k-points, spin-polarised, 13 steps): 43 min on 16 vCPUs (AMD EPYC).", "Together these used 32 vCPU-hours.", "Its runs, timed or not, include those on the perfect crystal, but not any shared ones behind its elements' energies and its competing phases."]}}